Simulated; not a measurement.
{"formula": "Ti8C4O3N", "space_group": "R-3m", "property": "Bader charges", "method": {"name": "r²SCAN, with Bader's analysis of the density", "program": "our DFT code", "known_error": "In our tests on over 100 crystals, our DFT code's and VASP's mean charges of an element differed by 0.01 e in the median, and by about 0.3 e at most, in perchlorates, where our DFT code's match a calculation with all the electrons."}, "notes": ["A Bader charge is not an oxidation state: in a salt it's usually smaller, and in an alloy it also counts how the atoms share the space.", "Our own script averages the atoms' charges, and gives any maximum of the density on a bond between two like atoms of a non-metal or metalloid to those atoms.", "Electrons between the atoms, as in an electride, count as an atom's unless the density has a maximum there."], "values": {"mean_charges_e": {"Ti": 1.77, "C": -2.0, "O": -1.45, "N": -1.81}, "mean_basin_volumes_Å3": {"Ti": 8.0, "C": 12.2, "O": 11.2, "N": 12.1}}, "structure": {"cell": {"a": 6.051, "c": 15.03}, "sites": [["Ti", "6c", 0, 0, 0.2571], ["Ti", "18h", 0.1628, 0.8372, 0.5885], ["C", "3a", 0, 0, 0], ["C", "9e", 0.5, 0, 0], ["O", "9d", 0.5, 0, 0.5], ["N", "3b", 0, 0, 0.5]], "relaxed_in": "r²SCAN", "starting_structure": "a calculated one from the Alexandria database"}, "ground_state": {"method": "r²SCAN", "program": "our DFT code", "energy_above_hull_meV_per_atom": 5, "magnetic_order": "none"}, "run_times": {"this_property": ["Our DFT code, r²SCAN single point with Bader charges (16 atoms, 11×11×11 k-mesh): 16 s on 16 vCPUs (AMD EPYC)."]}}